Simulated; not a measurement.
{"formula": "Ag3Ga2Al6", "space_group": "R-3m", "property": "orbital make-up of the electronic states", "method": {"name": "r²SCAN, with Löwdin's projections of the states", "program": "our DFT code", "known_error": "In our tests on 61 crystals, our DFT code and VASP agreed within 0.05 eV on a centre and 1 point on a share nine times in ten, but another choice of orbitals often changes a share by 10 to 60% of itself, and typically moves a centre by 0.1 eV, or by 0.3 for an early metal's d and 0.7 for a metal's p."}, "notes": ["Our DFT code projects the states on free atoms' orbitals, made orthogonal by Löwdin's method, and our own script averages over energy, so counts and shares are approximate.", "A shell's centre is the mean energy of the middle 80% of its filled states, over all its element's atoms, and its marks are the means around their 10% and 90% points. Its count includes its share of the bonds, so a formally empty shell has one too.", "Energies are from the Fermi level, and states are counted down to −12 eV, or −17 for Ga 4s, Ga 4p and Al 3p. A shell may have gaps between its marks, so its centre is a mean and needn't be a level. Weight in a distant band can pull a mark far out, and the centre too.", "Densities of states are of both spins, and are converged to about 5%, except beside narrow peaks and in dips. Those at the Fermi level are averaged over about 0.1 eV, so beside a steep edge they take in its tail.", "The rest of the states lies in shells that aren't named, such as most elements' outer s, or in no orbital, as between the atoms. Most metals' empty p shells aren't projected on, so their neighbours' counts and shares take in part of that weight."], "values": {"filled_shells": {"Ag 4d": {"electrons_per_atom": 9.8, "centre_eV": -5.79, "lower_mark_eV": -7.0, "upper_mark_eV": -4.3}, "Ga 4s": {"electrons_per_atom": 1.1, "centre_eV": -5.65, "lower_mark_eV": -10.7, "upper_mark_eV": -1.1}, "Ga 4p": {"electrons_per_atom": 2.0, "centre_eV": -4.54, "lower_mark_eV": -9.5, "upper_mark_eV": -0.8}, "Al 3p": {"electrons_per_atom": 2.2, "centre_eV": -4.35, "lower_mark_eV": -8.7, "upper_mark_eV": -0.8}}, "states_at_the_fermi_level_per_eV_per_atom": 0.35, "mean_states_per_eV_per_atom_in_ranges_from_the_fermi_level": {"−1.5 to 0 eV": 0.32, "−0.3 to 0 eV": 0.34, "0 to 0.3 eV": 0.33, "0 to 1.5 eV": 0.33}, "shares_at_the_fermi_level_percent": {"Al 3p": 42, "Ga 4p": 13, "Ga 4s": 6, "Ag 4d": 5, "the rest": 33}, "states_at_the_fermi_level_per_eV_per_atom_of_its_element": {"Ag 4d": 0.065, "Ga 4s": 0.12, "Ga 4p": 0.25, "Al 3p": 0.27}}, "structure": {"cell": {"a": 2.922, "c": 73.347}, "sites": [["Ag", "3a", 0, 0, 0], ["Ag", "6c", 0, 0, 0.2727], ["Ga", "6c", 0, 0, 0.4543], ["Al", "6c", 0, 0, 0.0907], ["Al", "6c", 0, 0, 0.1819], ["Al", "6c", 0, 0, 0.3636]], "relaxed_in": "r²SCAN", "starting_structure": "a calculated one from the Alexandria database"}, "ground_state": {"method": "r²SCAN", "program": "our DFT code", "energy_above_hull_meV_per_atom": 48, "magnetic_order": "none"}, "notes_on_the_results": {"notes": ["Within 1.5 eV of the Fermi level the density of states, per eV and atom and averaged over about 0.1 eV, is highest (0.36) at −0.05 eV. Within 1.5 eV of the Fermi level it is lowest (0.29) at the lower end of that range."]}, "run_times": {"this_property": ["Our DFT code, r²SCAN single point with density of states (11 atoms, 14×14×14 k-mesh, 26×26×26 k-mesh for the density of states): 1.8 min on 16 vCPUs (AMD EPYC)."]}}